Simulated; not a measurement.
{"formula": "K2Mg(H2P2O7)2·2H2O", "space_group": "P-1", "property": "refractive index and optical absorption", "method": {"name": "r²SCAN by independent particles, moved to HSE06's gap, without excitons, local fields, phonons or spin–orbit coupling", "program": "dft", "known_error": "In our tests on 54 crystals with direct gaps over 1.2 eV, it missed the refractive index measured below the gap by 3% on average, while Abbe numbers were about a quarter too high, and absorption near the edge was often only half the measured."}, "notes": ["The onsets share the error of HSE06's gap. In our tests on 19 crystals other than halides to which it gave over 6 eV, HSE06 missed the measured gap, mostly an edge of absorption, by 0.65 eV on average, and was usually too narrow.", "The remaining notes are on the crystal's structure and ground state.", "The gap in r²SCAN is typically 20 to 30% too narrow, by our tests."], "values": {"refractive_index_at_long_wavelengths": 1.5, "electronic_permittivity": 2.26, "refractive_index_at_589_nm": 1.51, "refractive_index_at_589_nm_by_polarisation": {"at 46° from a": 1.49, "at 50° from b": 1.51, "at 25° from c": 1.54}, "birefringence_at_long_wavelengths": 0.046, "birefringence_at_589_nm": 0.046, "abbe_number": 88, "onset_of_direct_absorption_at_1_per_μm_eV": 8.22, "onset_above_band_gap_eV": 0.86, "onset_of_direct_absorption_at_10_per_μm_eV": 9.19, "direct_absorption_at_589_nm_per_μm": 0, "efficiency_of_an_ideal_solar_cell_0.5_μm_thick_by_direct_absorption_percent": 0.0}, "structure": {"cell": {"a": 6.829, "b": 7.374, "c": 7.58, "alpha": 80.6, "beta": 72.13, "gamma": 82.76}, "sites": [["K", "2i", 0.3832, 0.7593, 0.2063], ["Mg", "1a", 0, 0, 0], ["H", "2i", 0.118, 0.3119, 0.782], ["H", "2i", 0.1298, 0.1748, 0.6406], ["H", "2i", 0.2552, 0.4499, 0.0288], ["H", "2i", 0.4463, 0.2259, 0.4248], ["P", "2i", 0.1772, 0.2237, 0.2532], ["P", "2i", 0.2514, 0.6845, 0.7413], ["O", "2i", 0.056, 0.2047, 0.7668], ["O", "2i", 0.0642, 0.7269, 0.6483], ["O", "2i", 0.2005, 0.1032, 0.1053], ["O", "2i", 0.2372, 0.8215, 0.8712], ["O", "2i", 0.2477, 0.4852, 0.83], ["O", "2i", 0.2644, 0.1432, 0.4108], ["O", "2i", 0.2707, 0.4125, 0.1609], ["O", "2i", 0.4365, 0.7101, 0.5601]], "relaxed_in": "r²SCAN", "starting_structure": "a measured one from the Crystallography Open Database"}, "ground_state": {"method": "r²SCAN", "program": "dft", "energy_above_hull_meV_per_atom": 0, "magnetic_order": "none"}, "notes_on_the_results": {"notes": ["Every transition is moved up by 1.15 eV, which makes the least direct gap 7.37 eV, as in HSE06. That is also its band gap.", "The transition across r²SCAN's least direct gap, at Γ, is weak: its Kane energy 2|p|²/m is 0.12 eV, as a mean over polarisations. The first transition at that point whose mean Kane energy is 1 eV or more lies 1.48 eV higher.", "Direct absorption that is under 1 per μm, but can still matter in a thick piece, begins at the least direct gap of 7.37 eV.", "Some polarisation reaches 1 per μm at 7.95 eV, and at 8.30 eV all of them do, a spread of 0.35 eV. The first polarisation lies at 22° from b and the last at 37° from c, 71° apart.", "Up to 14 eV, the mean ε₂, smoothed, has a peak of 2.5 at 12.1 eV."]}, "run_times": {"this_property": ["HSE06 single point with band energies (31 atoms, 3×3×3 k-mesh, bands at 8 k-points): 34 s on 16 vCPUs (AMD EPYC).", "r²SCAN single point with independent-particle optics, 2 runs (31 atoms, 48 k-points): 15 s (1 k-point for the optics, 58 empty bands) and 3.6 min (88 empty bands) on 16 vCPUs (AMD EPYC).", "Together these used 70 vCPU-minutes."]}}